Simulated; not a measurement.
{"formula": "Tl2CeNpO6", "space_group": "Fm-3m", "property": "band gap", "method": {"name": "HSE06, without phonons or spin–orbit coupling", "program": "dft", "known_error": "We have no test on such magnets, and in our tests on four magnetic dioxides of actinides HSE06 missed the measured gap by 0.3 eV on average."}, "notes": ["Whether the gap is direct is judged in the zone of the magnetic cell, which is twice as large as the crystal's primitive cell and folds its bands.", "Spin–orbit coupling, which is left out, splits a partly filled f shell, and may change this gap markedly.", "The remaining notes are on the crystal's structure and ground state.", "A partly filled 5f shell has several states in r²SCAN, and a calculation can end in one that is up to 0.1 eV per atom above the lowest, with another gap and another ranking of the magnetic orders.", "The ground state's moments on neptunium are the spins alone, without the orbital moments that spin–orbit coupling brings. The real moments on neptunium, and their order, may be quite different, or they may vanish.", "r²SCAN puts the filled 5f levels of neptunium too high and the empty ones too low, so the real gap may be much wider than r²SCAN's, as it was by 1.5 to 2 eV in our tests of three dioxides.", "r²SCAN can choose the wrong magnetic order, or give one to a crystal that really has none."], "structure": {"cell": {"a": 8.665}, "sites": [["Tl", "8c", 0.25, 0.25, 0.25], ["Ce", "4a", 0, 0, 0], ["Np", "4b", 0.5, 0.5, 0.5], ["O", "24e", 0.2608, 0, 0]], "relaxed_in": "r²SCAN", "starting_structure": "a calculated one from the Alexandria database"}, "values": {"band_gap_eV": 2.53, "gap_type": "direct", "least_direct_gap_eV": 2.53, "band_gap_with_spin_orbit_eV": null}, "ground_state": {"method": "r²SCAN", "program": "dft", "energy_above_hull_meV_per_atom": 56, "band_gap_eV": 1.49, "band_gap_with_spin_orbit_eV": 1.29, "magnetic_order": "antiferromagnetic"}, "notes_on_the_results": {"notes": ["HSE06 with spin–orbit coupling isn't set up here for magnets. The change that the coupling makes in r²SCAN would leave a gap of 2.33 eV, but what it does to this partly filled shell there needn't hold in HSE06."]}, "run_times": {"this_property": ["HSE06 single point with band energies, 2 runs (20 atoms, 25 k-points, bands at 4 k-points, spin-polarised): 3.3 to 3.5 min each on 16 vCPUs (Intel Xeon).", "PBEsol+U single point, 2 runs (20 atoms, 16 k-points, spin-polarised): 25 to 34 s each on 4 vCPUs (Intel Xeon).", "PBEsol+U search for the lowest filling of the orbitals (20 atoms, 16 k-points, spin-polarised, light settings): 63 s on 4 vCPUs (Intel Xeon).", "Together these used 2.0 vCPU-hours."]}}